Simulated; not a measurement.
{"formula": "K3GdNb2O8", "space_group": "P-3m1", "property": "Bader charges", "method": {"name": "r²SCAN, with Bader's analysis of the density", "program": "our DFT code", "known_error": "In our tests on over 100 crystals, our DFT code's and VASP's mean charges of an element differed by 0.01 e in the median, and by about 0.3 e at most, in perchlorates, where our DFT code's match a calculation with all the electrons."}, "notes": ["Sites are numbered by element in the order of the structure's list, and are given only where an element's atoms differ by 0.05 e or more.", "A Bader charge is not an oxidation state: in a salt it's usually smaller, and in an alloy it also counts how the atoms share the space.", "Our own script averages the atoms' charges, and gives any maximum of the density on a bond between two like atoms of a non-metal or metalloid to those atoms.", "The remaining notes are on the crystal's structure and ground state.", "In a wide-gap oxide of Ti, V, Nb, Ta, Mo or W, the gap in r²SCAN is typically 0 to 15% below the measured edge of absorption, by our tests.", "r²SCAN can choose the wrong magnetic order, or give one to a crystal that really has none."], "caution": "The crystal's structure or ground state is in some doubt; see the notes after the results.", "values": {"mean_charges_e": {"K": 0.86, "Gd": 2.21, "Nb": 2.66, "O": -1.26}, "charges_of_unlike_sites_e": {"O1": -1.19, "O2": -1.29}, "mean_basin_volumes_Å3": {"K": 20.0, "Gd": 14.6, "Nb": 11.7, "O": 18.9}}, "structure": {"cell": {"a": 6.142, "c": 7.634}, "sites": [["K", "1a", 0, 0, 0], ["K", "2d", "1/3", "2/3", 0.3359], ["Gd", "1b", 0, 0, 0.5], ["Nb", "2d", "1/3", "2/3", 0.7761], ["O", "2d", "1/3", "2/3", 0.0108], ["O", "6i", 0.1708, 0.8292, 0.6828]], "relaxed_in": "r²SCAN", "starting_structure": "a calculated one, made by putting other elements into a structure from the Materials Project or the Crystallography Open Database and relaxing it with the learned potential PET-OMat"}, "ground_state": {"method": "r²SCAN", "program": "our DFT code", "energy_above_hull_meV_per_atom": 31, "magnetic_order": "ferromagnetic", "kind_of_order_is_decided_in_this_method": false}, "notes_on_the_results": {"notes": ["The remaining notes are on the crystal's structure and ground state.", "The magnetic order is undecided, since the lowest states are too close to rank with confidence.", "The gap depends on the order: in r²SCAN and on the same k-points, another state, with opposed spins and no net moment, has a gap that is 0.09 eV wider."]}, "run_times": {"this_property": ["Our DFT code, r²SCAN single point with Bader charges (14 atoms, 144 k-points, spin-polarised): 94 s on 4 vCPUs (Intel Xeon)."]}}